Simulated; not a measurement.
{"formula": "CdZnO2", "space_group": "Pna2_1", "property": "point defect", "of": {"defect": "interstitial Cd"}, "method": {"name": "HSE06 supercell at one k-point, with the atoms held where r²SCAN left them after a search in PBEsol, and corrected for its size", "program": "VASP 6.6.1, with our DFT code for the band gap and the permittivities, and pydefect 0.10.1 for the correction"}, "notes": ["Only its likeliest places were calculated, so a lower one may have been missed. Only the nearest neighbours are listed, so longer bonds may be left out.", "A shallow level's depth isn't the hybrid's own, since the model takes its mass and permittivity from the study in r²SCAN.", "The remaining notes are on the crystal's structure and ground state.", "The gap of an oxide of Zn, Cd, In or tetravalent Sn in r²SCAN is often half the real one."], "caution": "Some of these results are doubtful; see the notes after them.", "structure": {"cell": {"a": 5.896, "b": 6.891, "c": 5.452}, "sites": [["Cd", "4a", 0.0898, 0.1229, 0], ["Zn", "4a", 0.0765, 0.6266, 0.0028], ["O", "4a", 0.0614, 0.6076, 0.3634], ["O", "4a", 0.1004, 0.1423, 0.4069]], "relaxed_in": "r²SCAN", "starting_structure": "a calculated one from the Alexandria database"}, "values": {"host_band_gap_eV": 1.6, "stable_charges": [2, 1, 0], "further_charges_may_be_stable": true, "transition_levels": [{"charges": "+2/+1", "above_valence_band_eV": 1.53, "below_conduction_band_eV": 0.07, "kind": "shallow donor"}, {"charges": "+1/0", "above_valence_band_eV": 1.58, "below_conduction_band_eV": 0.02, "kind": "shallow donor"}]}, "ground_state": {"method": "r²SCAN", "program": "our DFT code", "energy_above_hull_meV_per_atom": 41, "magnetic_order": "none"}, "notes_on_the_results": {"notes": ["Charges from +2 to 0 were calculated, in a supercell of 64 atoms whose images lie 10.6 Å apart. There, at one mean-value k-point, away from Γ, VASP relaxed six defect structures with PBEsol, and then, with r²SCAN, the best at each charge that the defect held. A relaxation stops, often at its first step in the second functional, once it is predicted to gain under 4 meV more in the first or 8 meV in the second, and that gain is counted. One that runs out of steps may have up to 50 meV left. The size correction (after Kumagai and Oba) uses a static permittivity of 10.1 to 11.1 by axis, from our DFT code's perturbation theory with r²SCAN. That functional gives this crystal a direct gap of only 0.48 eV, so the permittivity is a rough one, from a coarse k-mesh that avoids the points of high symmetry.", "VASP then ran HSE06 on two of the defect's structures and on the perfect cell, with the atoms held. Those are the states that were stable in r²SCAN or might become so, and the hybrid hasn't tested any other charge. The valence-band top is the perfect cell's highest level, moved by r²SCAN's step from its k-point to the true top, and the gap of 1.6 eV is HSE06's by our DFT code.", "As the Fermi level rises through the gap, the defect's charge goes from +2 to +1, then 0. (+2/+1) is shallow: no deeper state of its electron was found, and a hydrogen-like model with a calculated band mass of 0.13 free-electron masses binds it by roughly 0.067 eV. (+1/0) is shallow: no deeper state of its electron was found, and a hydrogen-like model with a calculated band mass of 0.13 free-electron masses binds it by roughly 0.017 eV. No negative state was found to be stable in the gap.", "Counting from the valence-band top, the study from r²SCAN's energies, in the same gap, has (+2/+1) shallow, about 0.067 eV from the conduction-band bottom by a hydrogen-like model; (+1/0) shallow, about 0.017 eV from the conduction-band bottom by a hydrogen-like model.", "At a charge of +2, it has 6 O at 2.21 to 2.42 Å, 1 Zn at 2.57 Å and 2 Cd at 2.65 to 2.68 Å.", "In HSE06 some of the charge is in a band at a charge of +1, so that state is left out.", "No run was made at a negative charge, since the search stops where PBEsol shows no level of the defect's own for more electrons, so such a state isn't ruled out.", "These further numbers aren't settled. A state at a charge of +1 isn't counted, since some of the charge is in a band. If it is counted, then by HSE06's own states, at +2 and +1, (+2/+1) lies 0.15 eV inside the conduction band. The energy of so spread an electron depends on the cell. At its one k-point, the perfect crystal's lowest empty level lies 0.95 eV above the conduction-band bottom, and the electron gains up to 0.15 eV by exchange with itself.", "The remaining notes are on the crystal's structure and ground state.", "Learned potentials relaxed some other structures of this formula and put them higher, and DFT didn't calculate them, so one may still be lower."], "on_the_method": {"known_error": "This sort of defect wasn't checked systematically, but donors' levels deeper than 0.1 eV were 0.3 eV from measured ones on average, and anion vacancies' 0.5 eV."}}, "run_times": {"this_property": ["Our DFT code, r²SCAN single point (16 atoms, 48 k-points): 11 s on 4 vCPUs (AMD EPYC).", "Our DFT code, HSE06 single point (16 atoms, 90 k-points): 1.8 min on 16 vCPUs (AMD EPYC).", "Our DFT code, r²SCAN single point with band energies (16 atoms, 108 k-points, bands at 4 k-points): 20 s on 4 vCPUs (AMD EPYC).", "Our DFT code, r²SCAN DFPT permittivity and Born charges with their ground state (16 atoms, 32 k-points): 2.6 min on 16 vCPUs (AMD EPYC).", "Our DFT code, r²SCAN DFPT Γ-point phonons with their ground state (16 atoms, 32 k-points): 14 min on 16 vCPUs (AMD EPYC).", "pydefect, finite-size charge corrections, 7 runs: 2 to 3 s each on 4 vCPUs, summing to 18 s.", "Its runs, timed or not, include those on the perfect crystal, and the semilocal search for the defect's structures."]}}